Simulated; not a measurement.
{"formula": "VP4O12", "space_group": "P2_1", "property": "refractive index and optical absorption", "method": {"name": "r²SCAN+U by independent particles, moved to HSE06's gap, without excitons, local fields, phonons or spin–orbit coupling", "program": "dft", "known_error": "We have no test on magnets, and in our tests on 54 other crystals with direct gaps over 1.2 eV, it missed the refractive index measured below the gap by 3% on average."}, "notes": ["The onsets share the error of HSE06's gap. In our tests on seven magnetic oxides of Ti or V, HSE06's gap was 0.9 to 2.2 eV wider than the measured one.", "Coordinates of k are in the reciprocal axes of the conventional cell.", "The remaining notes are on the crystal's structure and ground state.", "r²SCAN+U can choose the wrong magnetic order, or give one to a crystal that really has none.", "A U can give moments to a compound with one d electron that really has none, as it does the metal SrVO₃, and VO₂, whose ions really pair."], "caution": "Some of these results are doubtful; see the notes after them.", "structure": {"cell": {"a": 5.126, "b": 13.47, "c": 7.275, "beta": 101.19}, "sites": [["V", "2a", 0.0034, -0.0005, 0.0054], ["P", "2a", 0.2811, 0.5947, 0.3723], ["P", "2a", 0.3802, 0.9479, 0.4038], ["P", "2a", 0.4745, 0.3623, 0.9333], ["P", "2a", 0.48, 0.138, 0.9419], ["O", "2a", 0.1315, 0.6823, 0.4038], ["O", "2a", 0.1327, 0.5118, 0.2455], ["O", "2a", 0.1442, 0.9887, 0.2601], ["O", "2a", 0.2057, 0.3776, 0.9803], ["O", "2a", 0.2133, 0.1223, 0.9916], ["O", "2a", 0.2932, 0.5802, 0.9457], ["O", "2a", 0.302, 0.9233, 0.9603], ["O", "2a", 0.3324, 0.9008, 0.5728], ["O", "2a", 0.4224, 0.542, 0.5594], ["O", "2a", 0.4411, 0.7509, 0.0285], ["O", "2a", 0.4596, 0.3773, 0.7161], ["O", "2a", 0.4666, 0.1186, 0.7266]], "relaxed_in": "r²SCAN+U (U = 1 eV on V)", "starting_structure": "a calculated one from the Alexandria database"}, "values": {"refractive_index_at_long_wavelengths": 1.64, "electronic_permittivity": 2.7, "refractive_index_at_589_nm": 1.68, "refractive_index_at_589_nm_by_polarisation": {"along b": 1.62, "at 19° from a": 1.63, "at 30° from c": 1.78}, "birefringence_at_long_wavelengths": 0.129, "birefringence_at_589_nm": 0.159, "abbe_number": 22, "onset_of_direct_absorption_at_1_per_μm_eV": 3.78, "onset_above_band_gap_eV": 0.7, "onset_of_direct_absorption_at_10_per_μm_eV": 3.86, "direct_absorption_at_589_nm_per_μm": 0, "efficiency_of_an_ideal_solar_cell_0.5_μm_thick_by_direct_absorption_percent": 0.9}, "ground_state": {"method": "r²SCAN+U", "program": "dft", "energy_above_hull_meV_per_atom": 20, "magnetic_order": "ferromagnetic", "kind_of_order_is_decided_in_this_method": false}, "notes_on_the_results": {"notes": ["Every transition is moved up by 1.67 eV, which makes the least direct gap 3.14 eV, as in HSE06. The band gap in HSE06 is 3.08 eV, and without phonons nothing is absorbed between the two.", "The transition across r²SCAN+U's least direct gap, at the zone-boundary point k = (0.5, 0, −0.5), is forbidden or nearly so: its Kane energy 2|p|²/m is under 0.01 eV. The first transition at that point whose mean Kane energy is 1 eV or more lies 2.89 eV higher.", "Direct absorption that is under 1 per μm, but can still matter in a thick piece, begins at the least direct gap of 3.14 eV.", "Some polarisation reaches 1 per μm at 3.36 eV, but from 3.58 to 3.77 eV none does, and only at 3.84 eV do they all. The first polarisation lies at 20° from a and the last at 5° from a, 15° apart. In between, the strongest absorption falls back to 0.00 per μm, at 3.72 eV.", "Up to 10 eV, the mean ε₂, smoothed by 0.1 eV, has peaks of 1.4 at 4.0 eV, 1.2 at 5.0 eV, 1.2 at 6.3 eV and 1.3 at 7.6 eV.", "Sunlight (AM1.5G) offers 1.4 mA/cm² above the band gap of 3.08 eV, of which a film 500 nm thick on a mirror, with no reflection at its front, absorbs 0.4 by direct transitions. With only the radiative loss of a perfect absorber with that gap, a film's efficiency would be 0.9%. That is as uncertain as the absorption near the edge.", "The shift exceeds the gap that it corrects, so the strength of the absorption near the edge is uncertain. Where that absorption is strong, the index is uncertain too, even at long wavelengths. In a magnet one shift for all transitions is crude, and those within an ion's own shell, which colour many such crystals, are missing.", "A weaker band lies below the main absorption, and the onset at 1 per μm may be either's.", "The remaining notes are on the crystal's structure and ground state.", "The magnetic order is undecided, since the lowest states are too close to rank with confidence.", "The gap depends on the order: in r²SCAN+U and on the same k-points, another state, with opposed spins and no net moment, has a gap that is 0.24 eV wider."]}, "run_times": {"this_property": ["HSE06 single point with band energies (34 atoms, 18 k-points, bands at 6 k-points, spin-polarised): 2.2 min on 16 vCPUs (AMD EPYC).", "r²SCAN+U single point with independent-particle optics, 2 runs (34 atoms, 80 k-points, spin-polarised): 2.3 min (1 k-point for the optics, 54 empty bands) and 36 min (114 empty bands, k·p interpolation between the k-points) on 16 vCPUs (AMD EPYC).", "Together these used 11 vCPU-hours."]}}